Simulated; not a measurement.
{"formula": "Nb12O29", "space_group": "C2/m", "property": "magnetic moments under pressure", "method": {"name": "r²SCAN, from cells of slightly less and more volume with the shape and atoms relaxed, at 0 K", "program": "dft", "known_error": "In our tests of r²SCAN on three strongly magnetic metals, the net moment's fall with pressure was within 12% of the measured one in two of them, but three times too small in YFe₂, and in 29 crystals whose d ln m/d ln V was 1 or more, another meta-GGA found no magnetic order in half, and typically differed by a factor of two in the rest."}, "notes": ["The remaining notes are on the crystal's structure and ground state.", "Without a U, r²SCAN can turn an insulating oxide or halide with moments into a metal.", "r²SCAN can give a metal moments that are too large, or that the real one lacks, and can choose the wrong order."], "caution": "Some of these results are doubtful; see the notes after them.", "values": {"log_moment_slope_with_log_volume": null, "hydrostatic_bulk_modulus_GPa": 169}, "structure": {"cell": {"a": 20.845, "b": 3.812, "c": 15.786, "beta": 113.1}, "sites": [["Nb", "4i", 0.0386, 0, 0.1305], ["Nb", "4i", 0.0669, 0, 0.6016], ["Nb", "4i", 0.1191, 0, 0.4032], ["Nb", "4i", 0.1447, 0, 0.871], ["Nb", "4i", 0.2228, 0, 0.1324], ["Nb", "4i", 0.3011, 0, 0.4002], ["O", "2a", 0, 0, 0], ["O", "4i", 0.031, 0, 0.4385], ["O", "4i", 0.0567, 0, 0.8672], ["O", "4i", 0.0771, 0, 0.2831], ["O", "4i", 0.0992, 0, 0.7235], ["O", "4i", 0.1377, 0, 0.1385], ["O", "4i", 0.1659, 0, 0.5729], ["O", "4i", 0.1895, 0, 0.0013], ["O", "4i", 0.2184, 0, 0.4163], ["O", "4i", 0.249, 0, 0.8586], ["O", "4i", 0.2704, 0, 0.2776], ["O", "4i", 0.3336, 0, 0.1396], ["O", "4i", 0.3664, 0, 0.5563], ["O", "4i", 0.4131, 0, 0.413], ["O", "4i", 0.4547, 0, 0.8508]], "relaxed_in": "r²SCAN", "starting_structure": "a calculated one from the Materials Project"}, "ground_state": {"method": "r²SCAN", "program": "dft", "energy_above_hull_meV_per_atom": 0, "magnetic_order": "ferromagnetic", "kind_of_order_is_decided_in_this_method": false}, "notes_on_the_results": {"notes": ["With 2% less and more volume (steps of 0.02 in ln V), and the shape and atoms relaxed, in the same magnetic order, the pressure changes by +3.56 and −3.21 GPa, which is a bulk modulus of 169 GPa. Each 1% of volume changes a by 0.35%, b by 0.24% and c by 0.41%, and the angles too.", "The moments are too weak for a slope, at 0.048 μB per atom. From the squeezed cell to the stretched one, the integral of the spin density's size is 0.039, 0.048 and 0.052 μB per atom.", "Its elastic constants didn't settle whether the structure is mechanically stable, and these results are for it with its symmetry kept.", "The remaining notes are on the crystal's structure and ground state.", "The magnetic order is undecided, since the lowest states are too close to rank with confidence.", "The ground state's Fermi level lies about 0.7 eV above a gap of about 2.2 eV, with 2 electrons between them for every 41 atoms."]}, "run_times": {"this_property": ["r²SCAN relaxation in a fixed cell, 9 runs (41 atoms, 225 k-points, spin-polarised): from 3.4 min (3 steps) to 6.0 min (6 steps) on 16 vCPUs (AMD EPYC), summing to 44 min."]}}